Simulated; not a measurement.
{"formula": "MgSiO3", "space_group": "C2/c", "property": "shifts of the vibrations at Γ with pressure", "method": {"name": "harmonic modes at Γ, from force constants by perturbation theory in r²SCAN, in cells with 2% less and more volume, with the shape and atoms relaxed", "program": "The DFT code, with our own scripts for the modes and their slopes", "known_error": "In our tests on 14 insulators without moments, half of 62 measured slopes, all under 10 cm⁻¹ per GPa, were met within 0.4, and nine in ten within 1.1."}, "notes": ["A Grüneisen parameter is −d ln ν/d ln V, and a slope is that times the frequency over the bulk modulus, both at zero pressure and 0 K.", "In our tests, two codes' Grüneisen parameters differed by up to 0.15 for lines above 170 cm⁻¹, and mostly by up to 0.4 for those from 90 to 150, and none under 90 was compared. For a line near 90 cm⁻¹ that pressure softens fast, they were −5.9 and −4.4.", "Polar modes are taken at their transverse frequencies.", "The cell's angles change too, so the axes' changes needn't add up to the volume's.", "The remaining notes are on the crystal's structure and ground state.", "The gap in r²SCAN is typically 20 to 30% too narrow, by our tests."], "values": {"highest_mode_slope_cm-1_per_GPa": 6.6, "highest_mode_gruneisen_parameter": 0.72, "least_gruneisen_parameter_of_modes_from_50_cm-1": -0.5, "modes": [{"frequency_cm-1": 118, "symmetry": "Ag", "allowed_in": "Raman", "gruneisen_parameter": -0.5, "slope_cm-1_per_GPa": -0.5, "kinetic_energy_and_motion": "O 73%, Si 27%"}, {"frequency_cm-1": 142, "symmetry": "Bg", "allowed_in": "Raman", "gruneisen_parameter": 1.1, "slope_cm-1_per_GPa": 1.3, "kinetic_energy_and_motion": "O 63%, Si 31%"}, {"frequency_cm-1": 164, "symmetry": "Bu", "allowed_in": "infrared", "gruneisen_parameter": 0.7, "slope_cm-1_per_GPa": 1.0, "kinetic_energy_and_motion": "O 88%"}, {"frequency_cm-1": 181, "symmetry": "Bg", "allowed_in": "Raman", "gruneisen_parameter": 0.35, "slope_cm-1_per_GPa": 0.5, "kinetic_energy_and_motion": "O 57%, Mg 28%, Si 15%"}, {"frequency_cm-1": 196, "symmetry": "Bg", "allowed_in": "Raman", "gruneisen_parameter": 0.53, "slope_cm-1_per_GPa": 0.9, "kinetic_energy_and_motion": "Mg 51%, O 44%"}, {"frequency_cm-1": 207, "symmetry": "Ag", "allowed_in": "Raman", "gruneisen_parameter": 1.45, "slope_cm-1_per_GPa": 2.5, "kinetic_energy_and_motion": "Mg 39%, O 36%, Si 25%"}, {"frequency_cm-1": 214, "symmetry": "Au", "allowed_in": "infrared", "gruneisen_parameter": 1.1, "slope_cm-1_per_GPa": 2.0, "kinetic_energy_and_motion": "O 68%, Mg 22%"}, {"frequency_cm-1": 237, "symmetry": "Ag", "allowed_in": "Raman", "gruneisen_parameter": 0.9, "slope_cm-1_per_GPa": 1.8, "kinetic_energy_and_motion": "O 56%, Si 25%, Mg 19%"}, {"frequency_cm-1": 243, "symmetry": "Bu", "allowed_in": "infrared", "gruneisen_parameter": 0.16, "slope_cm-1_per_GPa": 0.3, "kinetic_energy_and_motion": "Mg 64%, O 28%"}, {"frequency_cm-1": 262, "symmetry": "Bg", "allowed_in": "Raman", "gruneisen_parameter": 1.79, "slope_cm-1_per_GPa": 4.0, "kinetic_energy_and_motion": "Mg 69%, O 27%"}, {"frequency_cm-1": 274, "symmetry": "Ag", "allowed_in": "Raman", "gruneisen_parameter": 0.71, "slope_cm-1_per_GPa": 1.7, "kinetic_energy_and_motion": "O 43%, Mg 37%, Si 20%"}, {"frequency_cm-1": 288, "symmetry": "Bu", "allowed_in": "infrared", "gruneisen_parameter": 2.0, "slope_cm-1_per_GPa": 4.9, "kinetic_energy_and_motion": "O 71%, Mg 26%"}, {"frequency_cm-1": 288, "symmetry": "Au", "allowed_in": "infrared", "gruneisen_parameter": 1.8, "slope_cm-1_per_GPa": 4.4, "kinetic_energy_and_motion": "Mg 57%, O 30%"}, {"frequency_cm-1": 309, "symmetry": "Bu", "allowed_in": "infrared", "gruneisen_parameter": 0.82, "slope_cm-1_per_GPa": 2.1, "kinetic_energy_and_motion": "Mg 42%, O 41%, Si 17%"}, {"frequency_cm-1": 309, "symmetry": "Ag", "allowed_in": "Raman", "gruneisen_parameter": 2.59, "slope_cm-1_per_GPa": 6.8, "kinetic_energy_and_motion": "O 55%, Mg 43%"}, {"frequency_cm-1": 321, "symmetry": "Bg", "allowed_in": "Raman", "gruneisen_parameter": 1.34, "slope_cm-1_per_GPa": 3.7, "kinetic_energy_and_motion": "O 55%, Mg 33%"}, {"frequency_cm-1": 327, "symmetry": "Au", "allowed_in": "infrared", "gruneisen_parameter": 1.43, "slope_cm-1_per_GPa": 4.0, "kinetic_energy_and_motion": "O 56%, Mg 36%"}, {"frequency_cm-1": 328, "symmetry": "Bg", "allowed_in": "Raman", "gruneisen_parameter": 1.06, "slope_cm-1_per_GPa": 3.0, "kinetic_energy_and_motion": "Mg 51%, O 47%"}, {"frequency_cm-1": 331, "symmetry": "Ag", "allowed_in": "Raman", "gruneisen_parameter": 1.2, "slope_cm-1_per_GPa": 3.4, "kinetic_energy_and_motion": "O 61%, Mg 29%"}, {"frequency_cm-1": 345, "symmetry": "Bu", "allowed_in": "infrared", "gruneisen_parameter": 2.04, "slope_cm-1_per_GPa": 6.0, "kinetic_energy_and_motion": "O 58%, Mg 30%"}, {"frequency_cm-1": 346, "symmetry": "Au", "allowed_in": "infrared", "gruneisen_parameter": 2.25, "slope_cm-1_per_GPa": 6.6, "kinetic_energy_and_motion": "O 57%, Mg 40%"}, {"frequency_cm-1": 360, "symmetry": "Bu", "allowed_in": "infrared", "gruneisen_parameter": 0.32, "slope_cm-1_per_GPa": 1.0, "kinetic_energy_and_motion": "Mg 63%, O 33%"}, {"frequency_cm-1": 360, "symmetry": "Bg", "allowed_in": "Raman", "gruneisen_parameter": 1.37, "slope_cm-1_per_GPa": 4.2, "kinetic_energy_and_motion": "O 80%, Mg 18%"}, {"frequency_cm-1": 365, "symmetry": "Ag", "allowed_in": "Raman", "gruneisen_parameter": 1.7, "slope_cm-1_per_GPa": 5.3, "kinetic_energy_and_motion": "O 85%"}, {"frequency_cm-1": 378, "symmetry": "Bg", "allowed_in": "Raman", "gruneisen_parameter": 0.73, "slope_cm-1_per_GPa": 2.4, "kinetic_energy_and_motion": "Mg 46%, O 38%, Si 17%"}, {"frequency_cm-1": 387, "symmetry": "Au", "allowed_in": "infrared", "gruneisen_parameter": 0.47, "slope_cm-1_per_GPa": 1.6, "kinetic_energy_and_motion": "O 69%, Si 26%"}, {"frequency_cm-1": 397, "symmetry": "Bu", "allowed_in": "infrared", "gruneisen_parameter": 0.62, "slope_cm-1_per_GPa": 2.1, "kinetic_energy_and_motion": "Mg 52%, O 40%"}, {"frequency_cm-1": 409, "symmetry": "Ag", "allowed_in": "Raman", "gruneisen_parameter": 0.98, "slope_cm-1_per_GPa": 3.4, "kinetic_energy_and_motion": "O 82%"}, {"frequency_cm-1": 413, "symmetry": "Au", "allowed_in": "infrared", "gruneisen_parameter": 0.77, "slope_cm-1_per_GPa": 2.7, "kinetic_energy_and_motion": "O 95%"}, {"frequency_cm-1": 448, "symmetry": "Bg", "allowed_in": "Raman", "gruneisen_parameter": 0.08, "slope_cm-1_per_GPa": 0.3, "kinetic_energy_and_motion": "O 55%, Mg 35%"}, {"frequency_cm-1": 449, "symmetry": "Bu", "allowed_in": "infrared", "gruneisen_parameter": 0.91, "slope_cm-1_per_GPa": 3.5, "kinetic_energy_and_motion": "O 74%, Mg 21%"}, {"frequency_cm-1": 464, "symmetry": "Au", "allowed_in": "infrared", "gruneisen_parameter": 0.48, "slope_cm-1_per_GPa": 1.9, "kinetic_energy_and_motion": "O 70%, Si 23%"}, {"frequency_cm-1": 482, "symmetry": "Bu", "allowed_in": "infrared", "gruneisen_parameter": -0.26, "slope_cm-1_per_GPa": -1.1, "kinetic_energy_and_motion": "O 64%, Mg 20%, Si 16%"}, {"frequency_cm-1": 487, "symmetry": "Au", "allowed_in": "infrared", "gruneisen_parameter": 0.44, "slope_cm-1_per_GPa": 1.8, "kinetic_energy_and_motion": "O 67%, Si 29%"}, {"frequency_cm-1": 493, "symmetry": "Bg", "allowed_in": "Raman", "gruneisen_parameter": 0.76, "slope_cm-1_per_GPa": 3.2, "kinetic_energy_and_motion": "Mg 44%, O 33%, Si 23%"}, {"frequency_cm-1": 504, "symmetry": "Ag", "allowed_in": "Raman", "gruneisen_parameter": 0.08, "slope_cm-1_per_GPa": 0.4, "kinetic_energy_and_motion": "O 75%, Si 22%"}, {"frequency_cm-1": 516, "symmetry": "Bg", "allowed_in": "Raman", "gruneisen_parameter": 0.69, "slope_cm-1_per_GPa": 3.0, "kinetic_energy_and_motion": "O 91%"}, {"frequency_cm-1": 537, "symmetry": "Au", "allowed_in": "infrared", "gruneisen_parameter": 0.55, "slope_cm-1_per_GPa": 2.5, "kinetic_energy_and_motion": "O 91%"}, {"frequency_cm-1": 543, "symmetry": "Bu", "allowed_in": "infrared", "gruneisen_parameter": 0.53, "slope_cm-1_per_GPa": 2.4, "kinetic_energy_and_motion": "O 43%, Si 38%, Mg 18%"}, {"frequency_cm-1": 555, "symmetry": "Ag", "allowed_in": "Raman", "gruneisen_parameter": 0.51, "slope_cm-1_per_GPa": 2.4, "kinetic_energy_and_motion": "O 55%, Si 39%"}, {"frequency_cm-1": 571, "symmetry": "Bg", "allowed_in": "Raman", "gruneisen_parameter": 0.22, "slope_cm-1_per_GPa": 1.1, "kinetic_energy_and_motion": "O 70%, Si 18%"}, {"frequency_cm-1": 639, "symmetry": "Bu", "allowed_in": "infrared", "gruneisen_parameter": 0.6, "slope_cm-1_per_GPa": 3.3, "kinetic_energy_and_motion": "O 60%, Si 33%"}, {"frequency_cm-1": 671, "symmetry": "Ag", "allowed_in": "Raman", "gruneisen_parameter": 0.68, "slope_cm-1_per_GPa": 3.9, "kinetic_energy_and_motion": "O 71%, Si 26%"}, {"frequency_cm-1": 733, "symmetry": "Bg", "allowed_in": "Raman", "gruneisen_parameter": 0.33, "slope_cm-1_per_GPa": 2.1, "kinetic_energy_and_motion": "Si 81%, O 18%; stretches Si–O"}, {"frequency_cm-1": 750, "symmetry": "Au", "allowed_in": "infrared", "gruneisen_parameter": 0.4, "slope_cm-1_per_GPa": 2.5, "kinetic_energy_and_motion": "Si 79%, O 20%; stretches Si–O"}, {"frequency_cm-1": 896, "symmetry": "Au", "allowed_in": "infrared", "gruneisen_parameter": 0.9, "slope_cm-1_per_GPa": 6.8, "kinetic_energy_and_motion": "O 79%, Si 21%; stretches Si–O"}, {"frequency_cm-1": 897, "symmetry": "Bg", "allowed_in": "Raman", "gruneisen_parameter": 0.86, "slope_cm-1_per_GPa": 6.5, "kinetic_energy_and_motion": "O 79%, Si 21%; stretches Si–O"}, {"frequency_cm-1": 937, "symmetry": "Ag", "allowed_in": "Raman", "gruneisen_parameter": 0.45, "slope_cm-1_per_GPa": 3.6, "kinetic_energy_and_motion": "O 78%, Si 22%; stretches Si–O"}, {"frequency_cm-1": 939, "symmetry": "Bu", "allowed_in": "infrared", "gruneisen_parameter": 0.47, "slope_cm-1_per_GPa": 3.8, "kinetic_energy_and_motion": "O 79%, Si 21%; stretches Si–O"}, {"frequency_cm-1": 951, "symmetry": "Bu", "allowed_in": "infrared", "gruneisen_parameter": 0.73, "slope_cm-1_per_GPa": 5.9, "kinetic_energy_and_motion": "O 65%, Si 35%; stretches Si–O"}, {"frequency_cm-1": 1005, "symmetry": "Au", "allowed_in": "infrared", "gruneisen_parameter": 0.41, "slope_cm-1_per_GPa": 3.5, "kinetic_energy_and_motion": "O 89%; stretches Si–O"}, {"frequency_cm-1": 1010, "symmetry": "Ag", "allowed_in": "Raman", "gruneisen_parameter": 0.74, "slope_cm-1_per_GPa": 6.3, "kinetic_energy_and_motion": "O 64%, Si 35%; stretches Si–O"}, {"frequency_cm-1": 1022, "symmetry": "Bg", "allowed_in": "Raman", "gruneisen_parameter": 0.43, "slope_cm-1_per_GPa": 3.8, "kinetic_energy_and_motion": "O 85%; stretches Si–O"}, {"frequency_cm-1": 1039, "symmetry": "Ag", "allowed_in": "Raman", "gruneisen_parameter": 0.78, "slope_cm-1_per_GPa": 6.9, "kinetic_energy_and_motion": "O 65%, Si 35%; stretches Si–O"}, {"frequency_cm-1": 1055, "symmetry": "Bg", "allowed_in": "Raman", "gruneisen_parameter": 0.78, "slope_cm-1_per_GPa": 7.0, "kinetic_energy_and_motion": "O 60%, Si 40%; stretches Si–O"}, {"frequency_cm-1": 1057, "symmetry": "Bu", "allowed_in": "infrared", "gruneisen_parameter": 0.78, "slope_cm-1_per_GPa": 7.0, "kinetic_energy_and_motion": "O 61%, Si 39%; stretches Si–O"}, {"frequency_cm-1": 1077, "symmetry": "Au", "allowed_in": "infrared", "gruneisen_parameter": 0.72, "slope_cm-1_per_GPa": 6.6, "kinetic_energy_and_motion": "O 61%, Si 39%; stretches Si–O"}], "bulk_modulus_GPa": 118, "percent_change_of_axes_for_1_percent_of_volume": {"a": 0.3, "b": 0.45, "c": 0.3}}, "measured": ["Measured: bulk modulus 104 GPa (clinoenstatite HP-C2/c, high-pressure phase)."], "structure": {"cell": {"a": 10.064, "b": 8.719, "c": 5.309, "beta": 112.5}, "sites": [["Mg", "4e", 0, 0.0976, 0.25], ["Mg", "4e", 0, 0.7378, 0.25], ["Si", "8f", 0.2081, 0.4097, 0.2039], ["O", "8f", 0.1183, 0.0931, 0.6647], ["O", "8f", 0.1222, 0.2521, 0.1579], ["O", "8f", 0.1513, 0.4709, 0.8827]], "relaxed_in": "r²SCAN", "starting_structure": "a calculated one from the Materials Project"}, "ground_state": {"method": "r²SCAN", "program": "dft", "energy_above_hull_meV_per_atom": 7, "magnetic_order": "none"}, "notes_on_the_results": {"notes": ["A separate calculation of its harmonic spectrum, by frozen waves, found no imaginary mode at its own wavevectors.", "The remaining notes are on the crystal's structure and ground state.", "The crystal lies 7 meV per atom above another structure of this formula, a measured one (COD 1548551) in space group P2_1/c."]}, "run_times": {"this_property": ["r²SCAN relaxation in a fixed cell, 7 runs (20 atoms, 175 k-points): from 14 s (3 steps) to 41 s (5 steps) on 16 vCPUs (Intel Xeon), summing to 2.8 min.", "r²SCAN DFPT Γ-point phonons with their ground state, 3 runs (20 atoms, 45 k-points): 31 to 41 s each on 16 vCPUs (Intel Xeon), summing to 1.9 min.", "Together these used 75 vCPU-minutes."]}}